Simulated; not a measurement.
{"material": "amorphous Si₅₇Ca₄₃ oxide", "nominal_atomic_percent": {"Ca": 16.73, "O": 61.09, "Si": 22.18}, "how_its_cells_were_made": "The learned potential PET-MAD-S 1.6 cooled 6 melts of about 99 atoms (starting temperature 3600 to 4100 K) at 78 to 91 K/ps, with its pressure corrected to DFT's, to 45% of their starting temperature, and then to 300 K in a few ps. VASP, in r²SCAN+rVV10 without spin, then relaxed each glass's atoms and volume at 0 K. Springs kept the hot anions from pairing. So fast a quench leaves more disorder than a real glass has, and the composition may really crystallise or unmix.", "cell": "Number 5 of 6. One cell's values scatter about the glass's.", "atoms_in_the_cell": {"Ca": 16, "O": 60, "Si": 22}, "structure": {"method": "A learned potential's quench, last relaxed in r²SCAN+rVV10 by our DFT code.", "cubic_cell_side_angstrom": 10.969, "positions_angstrom": {"Ca": [[0.3, 6.51, 7.47], [2.92, 0.04, 3.84], [3.2, 4.1, 9.43], [5.87, 6.55, 10.87], [5.21, 0.28, 6.36], [9.46, 1.54, 10.56], [2.23, 0.38, 0.23], [8.0, 8.54, 1.53], [8.65, 2.14, 7.27], [6.9, 2.89, 4.19], [4.25, 5.19, 3.2], [5.48, 0.0, 1.18], [2.73, 8.45, 6.82], [1.27, 4.42, 1.13], [8.9, 5.46, 10.78], [0.05, 9.19, 4.69]], "O": [[1.74, 2.46, 10.1], [2.5, 5.92, 7.59], [10.97, 5.12, 4.89], [1.23, 0.36, 8.57], [7.5, 0.12, 6.68], [10.96, 0.49, 0.84], [5.15, 3.2, 2.84], [0.68, 8.72, 7.97], [1.57, 8.14, 0.71], [4.2, 9.81, 7.82], [3.87, 7.06, 1.12], [6.99, 6.76, 8.31], [8.5, 6.39, 6.23], [6.05, 2.53, 6.32], [2.01, 5.53, 3.18], [10.05, 10.73, 7.1], [10.85, 3.24, 3.05], [9.42, 10.74, 3.08], [2.18, 5.84, 10.43], [6.75, 0.53, 3.4], [3.5, 8.07, 9.72], [9.91, 3.55, 0.65], [4.91, 7.51, 3.36], [3.68, 9.64, 2.22], [1.45, 10.28, 6.07], [6.77, 4.51, 10.46], [8.05, 7.65, 10.45], [9.44, 5.64, 8.53], [5.86, 8.69, 1.2], [1.0, 2.66, 5.27], [2.13, 2.76, 7.59], [5.98, 8.83, 9.45], [10.26, 8.96, 1.43], [8.47, 2.15, 2.37], [7.86, 10.91, 1.03], [4.08, 6.74, 5.62], [10.5, 2.34, 8.56], [3.41, 1.54, 5.51], [3.55, 1.4, 1.76], [8.37, 9.05, 8.2], [7.63, 2.11, 9.52], [10.67, 6.27, 0.89], [1.24, 7.26, 5.4], [9.3, 3.01, 5.26], [5.6, 2.26, 0.38], [6.43, 7.99, 5.53], [4.21, 9.37, 5.14], [0.25, 7.4, 3.14], [8.72, 4.65, 2.85], [0.98, 10.29, 3.01], [7.19, 6.29, 1.62], [3.11, 4.22, 5.57], [5.32, 3.06, 8.85], [6.48, 5.23, 4.1], [8.26, 7.2, 3.74], [7.4, 4.29, 7.51], [4.89, 4.92, 7.29], [8.85, 8.92, 5.64], [3.6, 4.0, 0.88], [4.16, 10.58, 10.37]], "Si": [[8.06, 0.55, 2.51], [0.97, 6.26, 4.15], [3.57, 5.46, 6.52], [4.44, 9.42, 9.34], [7.96, 7.58, 5.28], [0.23, 7.62, 1.5], [1.09, 2.01, 8.69], [6.43, 2.98, 10.12], [10.7, 10.46, 2.04], [10.7, 3.5, 4.69], [5.89, 3.65, 7.42], [4.52, 8.34, 1.99], [2.46, 2.72, 5.96], [0.64, 10.25, 7.47], [8.6, 9.99, 6.9], [8.1, 5.75, 7.68], [4.42, 2.75, 1.5], [2.7, 7.26, 10.9], [7.4, 8.16, 9.1], [4.93, 7.97, 4.91], [9.48, 3.4, 2.18], [7.57, 5.79, 3.08]]}}, "density": {"method": "The volume that VASP's r²SCAN+rVV10 gave after the learned potential's quench.", "known_error": "It was 4% from the measured density (root mean square) in 45 oxide glasses and dense films.", "g_per_cm3": 2.79}, "thermal_conductivity": {"method": "Calculated by the harmonic theory of Allen and Feldman, in r²SCAN+rVV10 without spin, by our plane-wave PAW DFT code. That relaxed the cell's atoms again at its volume, to 0.003 eV/Å, and found its force constants by perturbation theory, at 500 eV and Γ. They were interpolated to 4×4×4 wavevectors, with the long-ranged forces of the Born charges. A mode's diffusivity sums its couplings to the others by the heat flux, and we gave that sum's delta function a Gaussian's standard deviation of 1.3 meV, which is four spacings of the lower half of the modes. The modes have Bose–Einstein statistics, and the structure is frozen at every temperature. Anharmonicity, the long free paths of sound waves, any electrons' heat and a film's interfaces are left out.", "known_error": "It usually reads low, and it failed its check on films. For about 55 bulk oxide glasses at room temperature, it gave a median 0.8 of the measured value, and 0.65 to 1.1 for eight in ten. About a quarter of those were measured as diffusivities, which we multiplied by our own heat capacities. For 19 oxide and nitride films the median was 0.8 too, but that range was 0.5 to 1.6, and it predicted the changes between one laboratory's films no better than assuming none. In–Zn and In–Ga–Zn oxides read 0.45 to 0.75, and no oxide of Hf or Zr could be checked. Other temperatures are nearly unchecked, and the cold values can be much lower still, as Si₃N₄'s was at 100 K.", "at_300_k_w_per_m_k": 0.871, "along_x_y_and_z_at_300_k_w_per_m_k": [0.964, 0.849, 0.799], "by_temperature_w_per_m_k": {"100 K": 0.47, "150 K": 0.636, "200 K": 0.743, "250 K": 0.817, "300 K": 0.871, "400 K": 0.942, "500 K": 0.986, "600 K": 1.01}}, "dielectric_response": {"method": "Perturbation theory in r²SCAN+rVV10 by our DFT code, on a shifted 2×2×2 mesh, with the ions' part from the harmonic modes at Γ. One soft mode can dominate that part in a cell.", "known_error": "These weren't themselves checked against measurements. In 356 oxide cells both constants were a median 2% above those of a method in VASP, whose static constant erred by about 25% against measured oxides. That one was 1.6 to 1.8 times too high for five of nine films with much La or Zr, and only 0.4 to 0.6 of the four highest measured constants, those of Nb₂O₅, SrTa₂O₆, LaLuO₃ and a bismuth borate.", "electronic_dielectric_constant": 2.64, "static_dielectric_constant": 8.67, "mean_born_charges_e": {"Ca": 2.36, "O": -1.77, "Si": 3.1}}, "run_times": ["r²SCAN+rVV10 relaxation, perturbation theory with a field and Allen–Feldman sums in our DFT code (98 atoms): 312 s on 16 vCPUs (AMD EPYC)."]}